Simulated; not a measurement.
{"film": "amorphous InGaZnO₄ (cooled at 270 K/ps)", "defect": "one H in an oxygen vacancy", "method": "Plane-wave PAW DFT in VASP 6.6.1, with the potentials In_d, Ga_d_GW, Zn, O and H, at 450 eV, in a periodic amorphous cell of about 72 metal atoms, made self-consistent at the one k-point (¼, ¼, ¼). Each run begins with a rough one in PBEsol, which in a charged cell gives a BRMIX warning, as it starts from neutral atoms. Every run is a single point at a structure that r²SCAN relaxed in our DFT code, in a cell that a learned potential had quenched. A defect's structure is a minimum from a search about one site. It needn't be the lowest there, nor its charge the stable one. The cell has one defect for about 100 O, and a uniform background cancels any charge. Its O are matched to the perfect film's by the least movement, which also names any vacant site, and a distance from the defect is from the nearest of that site and its H. r²SCAN and LAK are meta-GGAs, and HSE06 is a screened hybrid. A quadrupole coupling, as NMR sees it, is C_Q = eQV_zz/h, where V_zz is the largest principal value in size of the electric field gradient at the nucleus, with the atoms at rest and no spin. η is that tensor's asymmetry, from 0 to 1, and near 1 the sign of C_Q means little. Q is 2.85783 for ²H, −25.58 for ¹⁷O, 772 for ¹¹⁵In, 107 for ⁷¹Ga and 122 for ⁶⁷Zn, in mb (Pyykkö, Mol. Phys. 116, 1328, 2018), the last good to 8%. The cores are frozen, so their polarisation is left out. The atoms described are any H, any hydroxyl's O, the nearest metal to any H on metal and, where electrons are trapped, the nearby metal or pair of metals whose spheres gain most s electrons in r²SCAN. Beside an H, those must also match the metals that hold the electrons in our DFT code. If that leaves no O or no metal, the most changed one is added, which is that within 4 Å whose 1s level the defect moves most, up or down. In, Ga and Zn count as bonded to O within 2.65, 2.35 and 2.5 Å, and to H within 2.45, 2.2 and 2.25, and H to O within 1.3.", "film's_making": "The film is modelled by 8 cubic, periodic and stoichiometric cells of 168 atoms, with no surface and no hydrogen of their own. A learned potential cooled each from a melt, at 270 K/ps from 1,900 to 700 K, at no pressure. r²SCAN relaxed the cells to zero pressure, though a cube keeps a shear stress of about 1 GPa, and aged them: it put a vacancy (neutral, and +2) or a proton at each O, or a hydride beside each metal atom, relaxed, undid that and relaxed again, and kept any form that was over 0.04 eV lower with no O–O or metal–metal bond. A wider search can still find lower ones. A sputtered or ALD film isn't made so, and its structure may differ.", "known_errors": "Against PySCF's r²SCAN with all electrons in 11 small molecules, the gradients at In, Ga and Zn were on average 10 to 12% too small with the usual potentials, and 2 to 4% with semicore ones, which free the next s and p shells. With either they were about 4% too small at O, and 3% too large at H. In four cells of amorphous InGaZnO₄, semicore potentials raised In's by 10%, Ga's by 9% and Zn's by 4%. No value here is corrected for that. In five defects' cells with the usual potentials, a cutoff of 600 eV or four k-points moved an element's in r²SCAN by under 1% on average. No larger cell was tried, and no second code has repeated a film.", "lab_check": "Against seven measured couplings of Zn, Ga and O in crystalline oxides and hydroxides, r²SCAN's median miss was 20%, which misses our bar of 15%, LAK's 20% and HSE06's 18%. r²SCAN's were 20 to 26% too small at three Ga, 43% at the one Zn, and up to 17% too large at three O. With semicore potentials, which we tried afterwards, its median miss was 18%. We found none at In or H, or in a film.", "series": "Quadrupole couplings: single H atoms in oxygen vacancies in amorphous InGaZnO₄ (cooled at 270 K/ps)", "cell": {"name": "cell 4, site 84, from a later search", "atoms_with_no_defect": "In24 Ga24 Zn24 O96", "side_Å": 12.87, "film's_density_g/cm³": 5.75}, "charge": "−1", "hydrogen_is": "H on metal", "metals_about_the_vacant_site_in_the_perfect_film": "InGaZn", "atoms_within_4_Å_of_the_defect_or_described_below,_by_their_numbers_in_this_cell,_xyz_in_Å": "the vacant site: 0.83 -1.41 2.20; H 167: 0.00 0.00 0.00; In 20: 1.93 -1.34 2.94; Ga 34: -0.05 -0.20 1.67; Ga 33: -0.53 1.15 -1.34; O 143: 1.17 1.84 -0.82; O 110: 2.88 -2.11 1.13; O 93: -2.05 -0.16 -1.45; O 155: -1.84 -0.64 1.62; Zn 51: 1.36 -2.65 -0.09; O 128: 1.91 -1.24 -1.40; O 89: 0.30 1.51 2.33; Ga 37: 1.33 2.37 1.01; O 127: 2.19 -3.01 4.20; Zn 70: 2.70 0.64 -1.10; O 78: 0.09 -1.44 5.11; O 83: -0.61 -3.87 3.28; O 102: -0.49 -3.14 0.05; Ga 31: -3.05 -0.16 0.20; In 19: -1.92 -2.79 1.69; O 116: 3.42 0.02 3.56; O 140: -1.39 2.74 -1.25; O 92: -0.47 0.71 -3.23; Ga 43: 1.18 -4.47 3.66; In 6: -1.79 -2.57 -1.62; In 1: 1.02 -0.90 -3.26; O 156: -3.04 1.70 0.77; Zn 59: -1.39 -2.64 4.73; O 136: 3.04 1.77 1.13; O 154: 2.04 -4.96 2.10; O 147: -3.17 -2.30 -0.02", "about_this_form": ["A wider search in r²SCAN has since found a lower form at this site and charge.", "The perfect film here is a lower form of the cell, to which the search for this defect led.", "Its H is bonded as at charge +1, and metals nearby trap the two further electrons. Except in Ga-rich films with no In, such forms nearly always lie over their site's form at +1 in HSE06, even with the Fermi level at the conduction edge."], "nuclei": [{"nucleus": "²H of atom 167", "is": "an H on metal", "neighbours_(and_how_many_O_each_metal_has)": "Ga at 1.68 Å (2 O), Ga at 1.85 Å (4 O); nearest O at 2.33 and 2.52 Å", "C_Q_MHz": {"r²SCAN": 0.069, "LAK": 0.071, "HSE06": 0.072}, "η": {"r²SCAN": 0.12, "LAK": 0.11, "HSE06": 0.14}}, {"nucleus": "¹⁷O of atom 155", "is": "the most changed O within 4 Å", "neighbours_(and_how_many_O_each_metal_has)": "Ga at 1.85 Å (2 O), Ga at 1.92 Å (5 O), In at 2.16 Å (6 O)", "from_the_defect_Å": 2.54, "in_the_perfect_film": "Ga at 1.88 Å (5 O), Ga at 1.91 Å (5 O), In at 2.14 Å (6 O)", "moved_from_there_Å": 0.34, "in_the_perfect_film_in_r²SCAN": {"C_Q_MHz": 5.0, "η": 0.98}, "C_Q_MHz": {"r²SCAN": 4.34, "LAK": 4.1, "HSE06": 4.49}, "η": {"r²SCAN": 0.91, "LAK": 0.93, "HSE06": 0.88}}, {"nucleus": "⁷¹Ga of atom 34", "is": "a metal with a share of the trapped electrons", "neighbours": "O at 1.85 and 1.87 Å; H at 1.68 Å; nearest metal In at 2.62 Å", "from_the_defect_Å": 1.59, "in_the_perfect_film": "O at 1.88, 1.88, 1.91, 2.05 and 2.05 Å; nearest metal In at 3.02 Å", "moved_from_there_Å": 1.29, "s_electrons_gained_in_r²SCAN": 0.17, "in_the_perfect_film_in_r²SCAN": {"C_Q_MHz": 11.5, "η": 0.98}, "C_Q_MHz": {"r²SCAN": 16.6, "LAK": 17.5, "HSE06": 17.4}, "η": {"r²SCAN": 0.87, "LAK": 0.89, "HSE06": 0.84}}, {"nucleus": "¹¹⁵In of atom 20", "is": "a metal with a share of the trapped electrons", "neighbours": "O at 2.11, 2.11 and 2.19 Å; nearest metal Ga at 2.62 Å", "from_the_defect_Å": 1.33, "in_the_perfect_film": "O at 2.05, 2.08, 2.13, 2.14 and 2.23 Å; nearest metal Zn at 3.16 Å", "moved_from_there_Å": 0.94, "s_electrons_gained_in_r²SCAN": 0.13, "in_the_perfect_film_in_r²SCAN": {"C_Q_MHz": 106, "η": 0.28}, "C_Q_MHz": {"r²SCAN": -283, "LAK": -295, "HSE06": -302}, "η": {"r²SCAN": 0.61, "LAK": 0.58, "HSE06": 0.61}}], "other_atoms_within_4_Å": {"columns": "the atom (and its neighbours), its distance from the defect in Å, C_Q in MHz in the perfect film in r²SCAN, the same here in r²SCAN, LAK and HSE06, and η here in r²SCAN", "rows": ["Ga 33 (4 O and 1 H, was 4 O) 1.85 23.9 16.4 16.3 17.1 0.09", "O 143 (Ga2Zn) 2.33 5.15 3.67 3.46 3.80 0.50", "O 110 (In2Zn2) 2.42 1.31 1.89 1.79 1.93 0.51", "O 93 (InGa3) 2.51 2.49 -2.41 -2.26 -2.52 0.89", "Zn 51 (4 O) 2.66 31.4 -21.4 -21.8 -22.3 0.39", "O 128 (InZn3) 2.68 -2.10 -1.67 -1.52 -1.82 0.81", "O 89 (InGa2) 2.79 5.58 6.21 5.87 6.48 0.35", "Ga 37 (4 O) 2.90 12.8 -19.7 -19.7 -20.5 0.94", "O 127 (In2Ga) 2.90 4.51 4.28 4.08 4.44 0.27", "Zn 70 (4 O) 2.98 -22.0 -23.3 -23.7 -24.0 0.49", "O 78 (InGaZn, was Ga2Zn) 3.00 5.51 3.72 3.54 3.84 0.44", "O 83 (InGa2Zn) 3.05 2.39 -2.45 -2.31 -2.60 0.97", "O 102 (In2Zn2) 3.06 1.85 1.96 1.84 2.06 0.93", "Ga 31 (5 O) 3.06 -20.0 -14.2 -14.3 -14.6 0.57", "In 19 (6 O) 3.12 195 187 184 199 0.13", "O 116 (InGa2) 3.25 5.68 5.34 4.92 5.59 0.41", "O 140 (InGa2) 3.31 4.61 4.55 4.17 4.80 0.43", "O 92 (InGa2Zn) 3.34 -1.41 -1.58 -1.50 -1.62 0.69", "Ga 43 (4 O) 3.41 -11.0 -12.4 -12.4 -13.0 0.38", "In 6 (6 O) 3.53 195 -191 -189 -201 0.94", "In 1 (6 O) 3.53 -129 -227 -227 -238 0.59", "O 156 (Ga3) 3.56 5.90 6.21 5.87 6.39 0.43", "Zn 59 (4 O) 3.58 18.2 25.9 26.5 26.3 0.43", "O 136 (Ga2) 3.70 -5.46 -5.36 -5.05 -5.57 0.83", "O 154 (In2Ga) 3.76 5.50 4.72 4.32 5.02 0.58", "O 147 (In3Ga) 3.91 -1.62 -1.49 -1.40 -1.57 0.86"]}, "run_times": ["r²SCAN ground state, with core levels and field gradients, in VASP, 2 runs (168 atoms): 589 to 674 s each on 16 vCPUs (AMD EPYC, Intel Xeon).", "LAK ground state, with core levels and field gradients, in VASP (168 atoms): 821 s on 16 vCPUs (Intel Xeon).", "HSE06 ground state, with core levels and field gradients, in VASP (168 atoms): 2,189 s on 16 vCPUs (Intel Xeon)."]}